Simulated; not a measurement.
{"formula": "CdAl2Se2S2", "space_group": "C2", "property": "Bader charges", "method": {"name": "r²SCAN, with Bader's analysis of the density", "program": "our DFT code", "known_error": "In our tests on over 100 crystals, our DFT code's and VASP's mean charges of an element differed by 0.01 e in the median, and by about 0.3 e at most, in perchlorates, where our DFT code's match a calculation with all the electrons."}, "notes": ["A Bader charge is not an oxidation state: in a salt it's usually smaller, and in an alloy it also counts how the atoms share the space.", "Our own script averages the atoms' charges, and gives any maximum of the density on a bond between two like atoms of a non-metal or metalloid to those atoms.", "The remaining notes are on the crystal's structure and ground state.", "The gap in r²SCAN is typically 20 to 30% too narrow, by our tests."], "values": {"mean_charges_e": {"Cd": 0.9, "Al": 2.29, "Se": -1.31, "S": -1.42}, "mean_basin_volumes_Å3": {"Cd": 20.7, "Al": 5.7, "Se": 36.5, "S": 32.7}}, "structure": {"cell": {"a": 7.986, "b": 10.451, "c": 5.659, "beta": 133.74}, "sites": [["Cd", "2a", 0, 0, 0], ["Al", "2a", 0, 0.5003, 0], ["Al", "2b", 0, 0.7408, 0.5], ["Se", "4c", 0.2263, 0.359, 0.4625], ["S", "4c", 0.2148, 0.6293, 0.9739]], "relaxed_in": "r²SCAN", "starting_structure": "a calculated one from the Open Quantum Materials Database"}, "ground_state": {"method": "r²SCAN", "program": "our DFT code", "energy_above_hull_meV_per_atom": 4, "magnetic_order": "none"}, "run_times": {"this_property": ["Our DFT code, r²SCAN single point with Bader charges (7 atoms, 245 k-points): 18 s on 4 vCPUs (AMD EPYC)."]}}